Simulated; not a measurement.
{"formula": "BaYCuS3", "space_group": "Cmcm", "property": "electric field gradients and quadrupole couplings", "method": {"name": "r²SCAN", "program": "dft", "known_error": "In our tests on 74 crystals, 83 quadrupole couplings of various elements lay typically 10% from the measured ones, and within 25% four times in five, though small ones can be far off."}, "notes": ["The gradients are for atoms at rest. Vzz is the tensor's principal value of largest size. A coupling is the size of eQVzz/h, for the isotope's tabulated quadrupole moment Q (Stone, IAEA, INDC(NDS)-0833, 2021). A site's number counts its element's sites in the structure's order.", "The remaining notes are on the crystal's structure and ground state.", "r²SCAN puts Cu's and Ag's filled d levels too high, so such a compound's gap is typically 0.6 to 1.1 eV too narrow, and can close."], "caution": "Some of these results are doubtful; see the notes after them.", "values": {"sites": {"Ba": {"Vzz_1e21_V_per_m2": -2.63, "asymmetry": 0.3, "isotope": "137Ba", "quadrupole_coupling_size_MHz": 15.0, "highest_NQR_line_MHz": 7.62}, "Y": {"Vzz_1e21_V_per_m2": 1.52, "asymmetry": 0.16}, "Cu": {"Vzz_1e21_V_per_m2": -1.42, "asymmetry": 0.53, "Vzz_axis": "along c", "isotope": "63Cu", "quadrupole_coupling_size_MHz": 7.55, "highest_NQR_line_MHz": 3.95}, "S1": {"Vzz_1e21_V_per_m2": 4.28, "asymmetry": 0.89, "isotope": "33S", "quadrupole_coupling_size_MHz": 7.19, "highest_NQR_line_MHz": 4.04}, "S2": {"Vzz_1e21_V_per_m2": 4.25, "asymmetry": 0.03, "isotope": "33S", "quadrupole_coupling_size_MHz": 7.13, "highest_NQR_line_MHz": 3.56}}}, "structure": {"cell": {"a": 4.012, "b": 13.525, "c": 10.241}, "sites": [["Ba", "4c", 0, 0.256, 0.25], ["Y", "4a", 0, 0, 0], ["Cu", "4c", 0, 0.5321, 0.25], ["S", "4c", 0, 0.9346, 0.25], ["S", "8f", 0, 0.3687, 0.5644]], "relaxed_in": "r²SCAN", "starting_structure": "a calculated one from the Open Quantum Materials Database"}, "ground_state": {"method": "r²SCAN", "program": "dft", "energy_above_hull_meV_per_atom": 0, "magnetic_order": "none"}, "notes_on_the_results": {"notes": ["By Löwdin's projections, Cu's d orbitals hold 9.77 electrons, and dxy + dx²−y² − (dxz + dyz)/2 − dz² is +0.02, with z along the axis of Vzz. These counts move charge from anions to cations, so they compare only between sites with like neighbours, and to about 0.03 electron. A positive imbalance makes Vzz more positive, but uneven p orbitals, which aren't counted, often outweigh it.", "Where the asymmetry is near 1, Vzz's sign and axis say little.", "The remaining notes are on the crystal's structure and ground state.", "The crystal's relaxation began in space group Pnma with 24 atoms in the primitive cell, and ended within 0.03 Å of the higher symmetry of space group Cmcm."]}, "run_times": {"this_property": ["r²SCAN single point with electric field gradients (12 atoms, 144 k-points): 17 s on 4 vCPUs (AMD EPYC).", "r²SCAN single point (12 atoms, 144 k-points): 22 s on 4 vCPUs (AMD EPYC).", "Together these used 2.6 vCPU-minutes."]}}